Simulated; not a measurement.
{"formula": "Ca2Ru5B4", "space_group": "Fmmm", "property": "electric field gradients and quadrupole couplings", "method": {"name": "r²SCAN", "program": "dft", "known_error": "In our tests on 74 crystals, none a known magnet or with a U, 83 quadrupole couplings lay typically 10% from the measured ones, but small ones can be far off, and in four salts with nearly degenerate d orbitals Fe's Mössbauer splittings were mostly 1.6 to 3 times too large."}, "notes": ["The gradients are for atoms at rest. Vzz is the tensor's principal value of largest size. A coupling is the size of eQVzz/h, for the isotope's tabulated quadrupole moment Q (Stone, IAEA, INDC(NDS)-0833, 2021). A site's number counts its element's sites in the structure's order.", "The gradients are those of the magnetic state, whose order, uneven filling of the orbitals or slight distortion can give a site a gradient or an asymmetry that the structure's symmetry forbids. Where it makes a site's atoms differ, the largest is given. An NQR line leaves out the hyperfine field of that order, which would split it.", "The remaining notes are on the crystal's structure and ground state.", "r²SCAN can give a metal moments that are too large, or that the real one lacks, and can choose the wrong order."], "caution": "Some of these results are doubtful; see the notes after them.", "structure": {"cell": {"a": 5.452, "b": 9.917, "c": 11.237}, "sites": [["Ca", "8i", 0, 0, 0.3547], ["Ru", "4a", 0, 0, 0], ["Ru", "8e", 0.25, 0.25, 0], ["Ru", "8f", 0.25, 0.25, 0.25], ["B", "16m", 0, 0.1607, 0.1331]], "relaxed_in": "r²SCAN", "starting_structure": "a calculated one, made by putting other elements into a structure from the Materials Project or the Crystallography Open Database and relaxing it with the learned potential PET-OMat"}, "values": {"sites": {"Ca": {"Vzz_1e21_V_per_m2": -2.83, "asymmetry": 0.7, "isotope": "43Ca", "quadrupole_coupling_size_MHz": 2.79, "highest_NQR_line_MHz": 0.567}, "Ru1": {"Vzz_1e21_V_per_m2": 6.4, "asymmetry": 0.88, "isotope": "101Ru", "quadrupole_coupling_size_MHz": 71.2, "highest_NQR_line_MHz": 19.2}, "Ru2": {"Vzz_1e21_V_per_m2": 12.4, "asymmetry": 0.43, "isotope": "101Ru", "quadrupole_coupling_size_MHz": 138, "highest_NQR_line_MHz": 40.0}, "Ru3": {"Vzz_1e21_V_per_m2": 13.0, "asymmetry": 0.63, "isotope": "101Ru", "quadrupole_coupling_size_MHz": 145, "highest_NQR_line_MHz": 40.7}, "B": {"Vzz_1e21_V_per_m2": 0.95, "asymmetry": 0.48, "Vzz_axis": "at 84° to its shortest bond (to Ru)", "isotope": "11B", "quadrupole_coupling_size_MHz": 0.936, "highest_NQR_line_MHz": 0.486}}}, "ground_state": {"method": "r²SCAN", "program": "dft", "energy_above_hull_meV_per_atom": 34, "magnetic_order": "antiferromagnetic"}, "notes_on_the_results": {"notes": ["By Löwdin's projections, B's p orbital along the axis of Vzz holds 0.78 electrons, and the two across it 0.86 each on average. These counts move charge from anions to cations, so they compare only between sites with like neighbours, and to about 0.03 electron. In our tests an imbalance of under 0.2 electron followed the gradient poorly.", "At Ca, Ru1, Ru2 and Ru3, a coarser mesh of k-points may change the gradient by up to a quarter, or by 0.04 × 10²¹ V/m² where it is small.", "Where the asymmetry is near 1, Vzz's sign and axis say little.", "The remaining notes are on the crystal's structure and ground state.", "The ground state leaves out spin–orbit coupling, which is strong on Ru, and can change or remove the moments, and with them the order and any gap."]}, "run_times": {"this_property": ["r²SCAN single point with electric field gradients, 2 runs (22 atoms, spin-polarised): 50 s (300 k-points) and 92 s (700 k-points) on 16 vCPUs (AMD EPYC).", "r²SCAN single point (22 atoms, 300 k-points, spin-polarised): 73 s on 16 vCPUs (AMD EPYC).", "Together these used 57 vCPU-minutes."]}}